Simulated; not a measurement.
{"material": "amorphous SiO₂/largely crystalline HfO₂ with an oxide layer of 75% Sc and 25% P", "family": "dipole layers between amorphous silica and largely crystalline hafnia", "design": {"dopant": "P", "codopant": "Sc", "share": 75}, "added_cations_1e14_per_cm2": {"P": 1.81, "Sc": 5.44}, "method": "Learned potentials made this structure. NEP89 quenched the two films, and PET-MAD relaxed them, and then, with every mass set to 25 u, melted the middle of the stack at 5000 K, held it at 3200 K for 4.5 ps, cooled it to 1400 K in 9 ps and then to 100 K, and relaxed it. r²SCAN at 500 eV (PAW, Γ point, dipole correction) then relaxed it for up to 12 steps, towards 0.12 eV/Å. Atoms tagged 0 stayed where the potentials put them, and those tagged 2 moved as one body. The undoped stacks' and crystalline oxides' values were calculated beforehand in the DFT code, with the same PAW files. A threshold shift is the vacuum step of a blank, which is the same stack with a layer of HfO₂, less this stack's. In trials with P alone, no chain of bonds joined the silica to the hafnia in 3 of 16 cells. The shift of such a cell is that of two separate faces with the oxide between them, and not of a bonded gate stack.", "check_against_measurements": "This method missed its check: for six elements, differences between mean shifts were 0.32 V off, where 0.25 was allowed and predicting no change gives 0.44. That supports a large change's direction, and not its size. The other quantities are unchecked. No measured shift was compared for P. Measured with Sc alone, in other stacks: −0.05 V for a whole film of its oxide, with fixed charge taken out (Adachi et al., ECS Transactions 11(4), 157, 2007).", "limits": "There is no silicon channel, gate metal or fixed charge, and the layer was put at the interface by hand. The potentials have no explicit long-range electrostatics. PET-MAD's energies favour large dipoles more than r²SCAN's do, so it probably exaggerates differences between layers. The slab's free faces can set its gap. The melt's height is fixed by an assumed volume for each oxide, which the added thickness mostly repeats.", "note": "This is one small glass. Its step scatters from glass to glass by 0.6 to 1.2 V, depending on the layer, so only the mean of many is a prediction. A state's shares are as the DFT code divides it among the atoms, and another division would give other shares.", "zero_of_the_shifts": "The blank only adds HfO₂ to HfO₂, which should shift nothing, yet its vacuum step lies 0.26 ± 0.05 V from that of the stack with no layer, for an unknown cause. So the zero of these shifts is unsure by about that much, and those from the blank were mostly more negative than the measured ones. This layer's mean shift is negative from the blank and positive from the stack with no layer, so the calculation doesn't show which way it moves a threshold.", "threshold_shift_of_all_cells_V": {"mean": -0.219, "standard_error": 0.077, "cells": 128, "mean_from_the_stack_with_no_layer": 0.046}, "r2SCAN": {"vacuum_step_hafnia_less_silica_eV": -1.09, "slab_gap_eV": 3.929, "highest_filled_state_shares": {"O": 0.93, "Si": 0.0, "Hf": 0.04, "P": 0.0, "Sc": 0.03}, "lowest_empty_state_shares": {"O": 0.21, "Si": 0.01, "Hf": 0.03, "P": 0.01, "Sc": 0.74}, "threshold_shift_V": -0.299, "largest_force_left_eV_per_angstrom": 0.112, "dopants": {"P": {"effective_coordination_number": 3.94, "oxygen_bond_angstrom": 1.543, "share_of_its_oxygens_on_Si": 0.0, "share_of_its_oxygens_on_Hf": 0.62}, "Sc": {"effective_coordination_number": 5.25, "oxygen_bond_angstrom": 2.119, "share_of_its_oxygens_on_Si": 0.39, "share_of_its_oxygens_on_Hf": 0.61}}, "Si_O_Si_bridges": 43, "oxygens_on_one_Si": 10, "O_O_bonds": 0}, "structure_from_the_learned_potentials": {"cell_angstrom": [10.5, 10.5, 29.0], "elements": "O O O Si O O Si Si O O O O O O Si O O Si Si O O O Si O O Si Si Si Si O O O Si Si O O O O O O O O O Si O Si O O O O O O Si Si Si O Si O Si O Si O O Si O Si Si O O O O O O O Hf O O O Hf O O O Hf O O O O Hf Hf Hf O Hf Hf Hf O Hf Hf O Hf O Hf Hf O O O Hf Hf O O O O O Hf O O O Hf O O O Hf Hf O Hf O Hf Hf O O O O O O O O O Hf O O O O O O O O O P O O O O O O Sc O Sc P O O Sc Sc O O O Sc Sc", "tags": "0010101110110011100001100000111101010111100011001100110001111111000011002121222112111212221121211121112122122111121222122221211111122211222212121111111111111111111111", "positions_angstrom": [[1.993, 1.491, 8.806], [4.124, 2.274, 7.409], [0.658, 9.897, 12.053], [9.264, 4.665, 5.885], [9.181, 9.097, 10.268], [5.684, 2.677, 5.378], [4.695, 10.081, 9.444], [3.462, 4.19, 11.132], [4.36, 1.042, 10.084], [8.797, 4.752, 7.439], [5.98, 7.016, 10.085], [0.678, 5.873, 9.799], [2.145, 7.383, 7.869], [10.11, 0.345, 8.561], [6.256, 5.496, 10.527], [8.658, 7.419, 13.13], [3.262, 3.736, 9.605], [0.971, 0.713, 7.798], [4.201, 2.12, 5.803], [4.209, 0.537, 5.441], [8.827, 8.846, 5.894], [7.41, 5.455, 11.676], [8.718, 10.258, 9.168], [0.707, 1.694, 6.516], [6.186, 9.282, 5.874], [2.077, 8.446, 6.636], [9.853, 7.606, 6.204], [4.667, 9.713, 6.262], [6.777, 7.018, 15.821], [6.149, 6.808, 14.344], [8.51, 1.804, 12.41], [6.683, 4.74, 9.129], [0.854, 7.152, 8.834], [7.913, 2.152, 10.919], [7.365, 2.613, 7.508], [4.82, 5.048, 11.172], [4.688, 10.034, 7.85], [3.831, 8.79, 9.991], [9.949, 5.253, 12.215], [1.062, 8.532, 9.662], [6.986, 5.762, 16.827], [10.065, 7.369, 7.83], [2.804, 2.816, 5.23], [7.881, 3.848, 8.426], [3.725, 2.81, 11.94], [4.832, 1.677, 11.521], [1.689, 9.894, 7.241], [1.978, 3.761, 7.507], [7.967, 0.818, 10.066], [4.855, 8.055, 12.305], [3.549, 8.567, 5.961], [7.71, 10.076, 7.897], [8.332, 8.63, 14.234], [0.725, 5.828, 11.43], [2.926, 2.761, 8.376], [8.186, 3.61, 5.211], [1.425, 3.113, 6.122], [6.049, 9.561, 10.237], [8.481, 5.765, 12.875], [5.069, 0.637, 12.716], [5.194, 8.242, 10.771], [6.317, 2.418, 11.303], [6.964, 4.973, 19.545], [0.168, 8.886, 10.92], [9.304, 6.249, 5.468], [7.235, 2.443, 5.886], [7.643, 9.903, 6.287], [7.726, 0.898, 5.595], [8.537, 3.247, 9.846], [0.598, 7.455, 11.833], [0.268, 4.088, 5.551], [0.856, 7.983, 5.653], [8.309, 4.841, 23.736], [9.533, 8.292, 20.138], [1.765, 3.088, 23.36], [5.198, 4.229, 16.053], [8.307, 1.341, 23.732], [0.294, 10.089, 21.975], [9.68, 8.338, 22.261], [4.148, 3.214, 18.204], [6.696, 1.498, 19.867], [0.292, 3.09, 21.973], [5.435, 8.627, 18.235], [5.669, 8.151, 16.305], [1.795, 8.079, 19.479], [3.017, 10.096, 21.777], [4.262, 8.413, 20.13], [1.766, 10.089, 23.362], [1.766, 6.587, 23.356], [7.017, 6.588, 23.364], [2.135, 5.018, 11.791], [2.891, 3.222, 19.675], [4.432, 8.341, 22.258], [10.35, 1.27, 18.06], [3.06, 8.341, 23.728], [9.876, 1.477, 14.357], [8.295, 6.561, 19.684], [9.474, 4.741, 20.131], [7.013, 3.088, 23.361], [0.463, 3.043, 13.946], [7.928, 3.032, 19.573], [0.132, 4.584, 18.347], [0.617, 1.34, 23.788], [2.927, 6.022, 15.789], [3.06, 4.838, 23.727], [9.68, 1.339, 22.261], [1.56, 4.429, 14.796], [5.869, 8.342, 23.789], [5.542, 3.088, 21.97], [4.02, 10.068, 18.072], [9.319, 1.366, 19.989], [1.844, 5.119, 19.283], [2.872, 9.983, 19.655], [3.018, 6.59, 21.772], [1.294, 7.877, 16.662], [5.544, 6.59, 21.974], [4.427, 1.338, 22.261], [0.619, 4.842, 23.786], [0.677, 4.454, 16.45], [8.268, 10.089, 21.777], [7.015, 10.089, 23.361], [9.678, 4.839, 22.261], [8.31, 8.339, 23.734], [5.489, 4.749, 18.134], [0.619, 8.336, 23.787], [3.157, 6.597, 19.682], [0.115, 8.474, 18.387], [6.727, 3.078, 17.783], [4.532, 6.608, 18.224], [1.188, 2.692, 18.799], [9.261, 3.096, 17.981], [8.266, 6.589, 21.778], [0.294, 6.588, 21.967], [5.868, 4.839, 23.785], [3.774, 1.341, 20.055], [6.57, 10.26, 18.078], [4.431, 4.839, 22.256], [5.866, 1.338, 23.787], [3.013, 3.084, 21.773], [3.059, 1.34, 23.736], [4.251, 4.831, 20.161], [8.264, 3.092, 21.777], [1.196, 10.378, 18.692], [5.546, 10.09, 21.968], [4.772, 1.664, 16.115], [0.153, 1.18, 16.091], [2.048, 7.212, 15.51], [8.124, 1.992, 15.045], [3.245, 3.28, 14.826], [2.703, 8.351, 14.633], [9.763, 6.534, 18.224], [9.296, 9.966, 18.041], [8.215, 4.921, 14.214], [7.305, 3.835, 15.615], [8.198, 7.843, 15.659], [7.918, 10.216, 19.602], [4.658, 2.957, 15.33], [7.022, 9.58, 13.955], [9.664, 9.617, 14.247], [5.121, 8.469, 14.132], [6.8, 1.217, 13.555], [7.016, 8.047, 19.357], [5.774, 2.902, 14.222], [0.984, 6.61, 14.468], [0.822, 8.607, 13.565], [5.376, 1.398, 18.21]]}, "structure_after_r2SCAN": {"cell_angstrom": [10.5, 10.5, 29.0], "elements": "O O O Si O O Si Si O O O O O O Si O O Si Si O O O Si O O Si Si Si Si O O O Si Si O O O O O O O O O Si O Si O O O O O O Si Si Si O Si O Si O Si O O Si O Si Si O O O O O O O Hf O O O Hf O O O Hf O O O O Hf Hf Hf O Hf Hf Hf O Hf Hf O Hf O Hf Hf O O O Hf Hf O O O O O Hf O O O Hf O O O Hf Hf O Hf O Hf Hf O O O O O O O O O Hf O O O O O O O O O P O O O O O O Sc O Sc P O O Sc Sc O O O Sc Sc", "tags": "0010101110110011100001100000111101010111100011001100110001111111000011002121222112111212221121211121112122122111121222122221211111122211222212121111111111111111111111", "positions_angstrom": [[1.993, 1.491, 8.806], [4.124, 2.274, 7.409], [0.685, 9.946, 11.985], [9.264, 4.665, 5.885], [9.171, 9.101, 10.27], [5.684, 2.677, 5.378], [4.703, 10.09, 9.44], [3.496, 4.18, 11.126], [4.399, 1.056, 10.071], [8.797, 4.752, 7.439], [5.918, 6.994, 9.993], [0.734, 5.873, 9.795], [2.145, 7.383, 7.869], [10.11, 0.345, 8.561], [6.262, 5.508, 10.495], [8.731, 7.459, 13.017], [3.269, 3.741, 9.601], [0.971, 0.713, 7.798], [4.201, 2.12, 5.803], [4.209, 0.537, 5.441], [8.827, 8.846, 5.894], [7.448, 5.514, 11.603], [8.718, 10.256, 9.161], [0.707, 1.694, 6.516], [6.186, 9.282, 5.874], [2.077, 8.446, 6.636], [9.853, 7.606, 6.204], [4.667, 9.713, 6.262], [6.892, 7.015, 15.671], [6.277, 6.827, 14.191], [8.588, 1.802, 12.343], [6.675, 4.717, 9.118], [0.854, 7.152, 8.834], [7.943, 2.158, 10.882], [7.365, 2.613, 7.508], [4.857, 5.023, 11.176], [4.688, 10.034, 7.85], [3.808, 8.818, 9.975], [9.984, 5.282, 12.158], [1.043, 8.547, 9.629], [7.094, 5.781, 16.702], [10.065, 7.369, 7.83], [2.804, 2.816, 5.23], [7.881, 3.848, 8.426], [3.752, 2.797, 11.922], [4.87, 1.671, 11.518], [1.689, 9.894, 7.241], [1.978, 3.761, 7.507], [7.953, 0.824, 10.035], [4.838, 7.994, 12.24], [3.549, 8.567, 5.961], [7.71, 10.076, 7.897], [8.433, 8.653, 14.132], [0.776, 5.861, 11.424], [2.926, 2.761, 8.376], [8.186, 3.61, 5.211], [1.425, 3.113, 6.122], [6.049, 9.534, 10.215], [8.521, 5.811, 12.805], [5.111, 0.626, 12.705], [5.17, 8.221, 10.717], [6.356, 2.407, 11.3], [7.113, 4.979, 19.384], [0.17, 8.903, 10.894], [9.304, 6.249, 5.468], [7.235, 2.443, 5.886], [7.643, 9.903, 6.287], [7.726, 0.898, 5.595], [8.569, 3.255, 9.824], [0.664, 7.492, 11.804], [0.268, 4.088, 5.551], [0.856, 7.983, 5.653], [8.45, 4.852, 23.545], [9.669, 8.311, 19.945], [1.906, 3.1, 23.169], [5.308, 4.251, 15.923], [8.448, 1.353, 23.54], [0.435, 10.101, 21.783], [9.821, 8.35, 22.07], [4.289, 3.212, 18.029], [6.856, 1.507, 19.672], [0.433, 3.102, 21.781], [5.57, 8.626, 18.074], [5.78, 8.153, 16.143], [1.931, 8.105, 19.33], [3.158, 10.107, 21.585], [4.408, 8.423, 19.94], [1.907, 10.1, 23.171], [1.907, 6.599, 23.164], [7.158, 6.6, 23.172], [2.181, 5.03, 11.811], [3.029, 3.231, 19.485], [4.573, 8.352, 22.067], [10.507, 1.281, 17.877], [3.201, 8.352, 23.537], [9.982, 1.503, 14.194], [8.444, 6.562, 19.491], [9.628, 4.749, 19.938], [7.154, 3.1, 23.169], [0.586, 3.059, 13.78], [8.088, 3.044, 19.388], [0.283, 4.594, 18.15], [0.758, 1.351, 23.597], [3.129, 6.04, 15.529], [3.201, 4.85, 23.535], [9.821, 1.35, 22.069], [1.702, 4.451, 14.586], [6.01, 8.354, 23.597], [5.683, 3.099, 21.779], [4.164, 10.072, 17.892], [9.474, 1.38, 19.797], [1.998, 5.126, 19.075], [3.017, 9.999, 19.465], [3.159, 6.602, 21.581], [1.503, 7.836, 16.547], [5.685, 6.602, 21.782], [4.568, 1.35, 22.069], [0.76, 4.853, 23.595], [0.875, 4.493, 16.263], [8.409, 10.101, 21.586], [7.156, 10.101, 23.169], [9.819, 4.851, 22.07], [8.451, 8.35, 23.543], [5.606, 4.771, 18.002], [0.76, 8.348, 23.596], [3.277, 6.613, 19.498], [0.271, 8.485, 18.218], [6.869, 3.103, 17.616], [4.641, 6.618, 18.035], [1.32, 2.711, 18.628], [9.404, 3.116, 17.773], [8.407, 6.601, 21.587], [0.435, 6.6, 21.775], [6.009, 4.85, 23.594], [3.932, 1.351, 19.87], [6.713, 10.252, 17.9], [4.572, 4.85, 22.065], [6.007, 1.35, 23.596], [3.154, 3.096, 21.582], [3.2, 1.352, 23.545], [4.397, 4.849, 19.966], [8.405, 3.104, 21.585], [1.351, 10.39, 18.491], [5.687, 10.102, 21.776], [4.938, 1.675, 15.933], [0.292, 1.21, 15.909], [2.223, 7.221, 15.35], [8.242, 2.01, 14.935], [3.364, 3.281, 14.698], [2.845, 8.41, 14.519], [9.913, 6.542, 18.04], [9.45, 9.977, 17.849], [8.3, 4.961, 14.145], [7.42, 3.832, 15.533], [8.306, 7.851, 15.546], [8.078, 10.205, 19.408], [4.783, 2.987, 15.187], [7.123, 9.598, 13.852], [9.767, 9.627, 14.168], [5.219, 8.49, 14.031], [6.879, 1.224, 13.506], [7.157, 8.038, 19.179], [5.893, 2.958, 14.076], [1.119, 6.67, 14.327], [0.96, 8.682, 13.502], [5.526, 1.398, 18.046]]}, "run_times": ["melt and quench of 2 cells with the learned potential PET-MAD, 64 runs (166 atoms): 2,189 to 5,757 s each on 4 vCPUs (AMD EPYC, Intel Xeon).", "r²SCAN relaxation, 128 runs (166 atoms): 149 to 872 s each on 16 vCPUs (AMD EPYC, Intel Xeon).", "HSE06 single point, 4 runs (166 atoms): 520 to 951 s each on 16 vCPUs (AMD EPYC, Intel Xeon)."]}